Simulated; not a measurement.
{"formula": "TaPtGa", "space_group": "F-43m", "property": "electronic permittivity and Born charges", "method": {"name": "HSE06 perturbation theory, with the ions held, on the structure from r²SCAN", "program": "dft", "known_error": "In our tests of HSE06 on 19 crystals without moments, the electronic permittivity was typically 2% from the measured one, and at worst 35% too low."}, "notes": ["The indices and the reflectance, at normal incidence, hold well below the gap and above the vibrations, and the polarisability is by Clausius and Mossotti's relation.", "The structure's stability wasn't tested in HSE06.", "The values leave out spin–orbit coupling.", "The remaining notes are on the crystal's structure and ground state.", "In an intermetallic compound, boride, carbide or silicide of a transition metal, the gap in r²SCAN can be too wide as well as too narrow.", "With spin–orbit coupling a gap in r²SCAN is usually too narrow, so it needn't be nearer the real one than the gap without."], "caution": "Some of these results are doubtful; see the notes after them.", "values": {"electronic_permittivity": 16.9, "refractive_index": 4.12, "principal_refractive_indices": [4.116, 4.116, 4.116], "birefringence": 0.0, "reflectance_below_the_gap": 0.371, "electronic_polarisability_Å3_per_formula_unit": 10.9, "electronic_permittivity_tensor": [[16.9, 0, 0], [0, 16.9, 0], [0, 0, 16.9]], "born_charges_e": [{"site": "Ta", "mean": 3.92}, {"site": "Pt", "mean": -4.98}, {"site": "Ga", "mean": 1.05}]}, "structure": {"cell": {"a": 6.018}, "sites": [["Ta", "4a", 0, 0, 0], ["Pt", "4c", 0.25, 0.25, 0.25], ["Ga", "4b", 0.5, 0.5, 0.5]], "relaxed_in": "r²SCAN", "starting_structure": "a calculated one from the Open Quantum Materials Database"}, "ground_state": {"method": "r²SCAN", "program": "dft", "energy_above_hull_meV_per_atom": 0, "magnetic_order": "none"}, "notes_on_the_results": {"notes": ["Where the gap without exact exchange is narrow or closed, as it is here, HSE06's electronic permittivity can be far off."]}, "run_times": {"this_property": ["HSE06 single point (3 atoms, 5×5×5 k-mesh): 7 s on 16 vCPUs (AMD EPYC).", "HSE06 DFPT permittivity and Born charges with their ground state (3 atoms, 5×5×5 k-mesh, further k-points of its own for the field's response): 35 s on 16 vCPUs (AMD EPYC).", "Together these used 11 vCPU-minutes."]}}